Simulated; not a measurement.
{"formula": "WMoTeSe2S", "space_group": "P3m1", "property": "relaxed structure and formation energy", "method": {"name": "r²SCAN+rVV10", "program": "our DFT code", "known_error": "On layered crystals in our tests, it missed measured formation enthalpies by 0.08 eV per atom and volumes by 1.9% on average. Its competing phases and elements may have used any of our builds. Put on one zero, their energies agreed within 0.13 meV per atom in nine of ten, but about one magnetic run in fifty ended in another state."}, "notes": ["The values with spin–orbit coupling rest on a further run, with no atom moved. All the others leave it out. In our tests on six compounds, our DFT code and VASP differed by 0.01 eV per atom on average in the coupling's effect on the formation energy.", "The hull is built from a list of measured and predicted phases of these elements, in the same method. Most of those were relaxed by a learned potential and then loosely by DFT, which in a few left the potential's cell as it was.", "In our tests the cohesive energies of 22 transition metals missed by 0.4 eV per atom on average, and a compound carries its elements' errors in proportion.", "A label such as W1 counts that element's sites, in the structure's order."], "caution": "Some of these results are doubtful; see the notes after them.", "structure": {"cell": {"a": 3.324, "c": 26.485}, "sites": [["W", "1a", 0, 0, 0], ["W", "1b", "1/3", "2/3", 0.2621], ["Mo", "1a", 0, 0, 0.5233], ["Mo", "1b", "1/3", "2/3", 0.7615], ["Te", "1a", 0, 0, 0.1907], ["Te", "1a", 0, 0, 0.3334], ["Se", "1b", "1/3", "2/3", 0.0626], ["Se", "1b", "1/3", "2/3", 0.4609], ["Se", "1b", "1/3", "2/3", 0.5856], ["Se", "1b", "1/3", "2/3", 0.9374], ["S", "1a", 0, 0, 0.7045], ["S", "1a", 0, 0, 0.8185]], "relaxed_in": "r²SCAN+rVV10", "before_relaxation": {"source": "a calculated one from the Alexandria database", "space_group": "P3m1", "cell": {"a": 3.344, "c": 29.433}, "sites": [["W", "1a", 0, 0, 0], ["W", "1b", "1/3", "2/3", 0.258], ["Mo", "1a", 0, 0, 0.5137], ["Mo", "1b", "1/3", "2/3", 0.7578], ["Te", "1a", 0, 0, 0.1931], ["Te", "1a", 0, 0, 0.3229], ["Se", "1b", "1/3", "2/3", 0.0569], ["Se", "1b", "1/3", "2/3", 0.4571], ["Se", "1b", "1/3", "2/3", 0.5704], ["Se", "1b", "1/3", "2/3", 0.9431], ["S", "1a", 0, 0, 0.7063], ["S", "1a", 0, 0, 0.8093]]}}, "values": {"formation_energy_eV_per_atom": -0.567, "energy_above_hull_meV_per_atom": 80, "cohesive_energy_eV_per_atom": 4.8, "band_gap_eV": 0.0, "states_at_fermi_level_per_eV_per_atom": null, "unenhanced_sommerfeld_coefficient_mJ_per_K2_per_mol_of_atoms": null, "density_g_per_cm3": 7.83, "volume_Å3_per_atom": 21.12, "magnetic_order": "none", "formation_energy_with_spin_orbit_eV_per_atom": -0.553, "band_gap_with_spin_orbit_eV": 0.0, "states_at_fermi_level_with_spin_orbit_per_eV_per_atom": null, "dimensions_of_bonding": 2, "is_polar": true, "nearest_neighbours_Å": {"Mo–S": 2.44, "Mo–Se": 2.53, "W–Se": 2.54, "W–Te": 2.69}, "neighbours": {"W1": "6 Se at 2.54 Å and 6 W at 3.32 Å [WSe₆ trigonal prism]", "W2": "6 Te at 2.69 Å and 6 W at 3.32 Å [WTe₆ trigonal prism]", "Mo1": "6 Se at 2.53 Å and 6 Mo at 3.32 Å [MoSe₆ trigonal prism]", "Mo2": "6 S at 2.44 Å and 6 Mo at 3.32 Å [MoS₆ trigonal prism]", "Te1 and Te2": "3 W at 2.69 Å", "Se1 and Se4": "3 W at 2.54 Å", "Se2 and Se3": "3 Mo at 2.53 Å", "S1 and S2": "3 Mo at 2.44 Å"}, "lowest_mixture_of_other_formulas": [{"formula": "WMoSe4", "space_group": "P-6m2", "share_of_atoms": 0.5, "formation_energy_eV_per_atom": -0.685, "structure_is_from": "the Materials Project"}, {"formula": "MoTe2", "space_group": "P6_3/mmc", "share_of_atoms": 0.25, "formation_energy_eV_per_atom": -0.306, "structure_is_from": "the Materials Project"}, {"formula": "WS2", "space_group": "P6_3/mmc", "share_of_atoms": 0.25, "formation_energy_eV_per_atom": -0.916, "structure_is_from": "the Materials Project"}], "energy_above_that_mixture_meV_per_atom": 80}, "notes_on_the_results": {"notes": ["DFT reaches this structure both by itself and after a learned potential has taken the relaxation's first steps. No distortion of lower symmetry was looked for, except any that an order of spins or orbitals brings, so the crystal may be unstable against one.", "The crystal's relaxation moved far from the starting structure.", "Through its 6 Se, W1 shares edges with 6 W. Through its 6 Te, W2 shares edges with 6 W. Through its 6 Se, Mo1 shares edges with 6 Mo. Through its 6 S, Mo2 shares edges with 6 Mo.", "The strongest bonds, judged by their lengths, form layers, and the shortest contact between those is Se–S at 3.69 Å.", "The formation energy is relative to bcc W, bcc Mo, trigonal Te, trigonal Se and orthorhombic S₈.", "Another structure of this formula, one from the Materials Project in space group P3m1 too but with its atoms arranged differently, lies 35 meV per atom below the crystal. That structure has a formation energy of −0.602 eV per atom and 21.1 Å³ per atom, and is listed with 12 atoms in its primitive cell. On its own mesh of k-points, that structure's gap is zero in r²SCAN+rVV10.", "No lower state came from starting with parallel spins.", "Any gap is under 0.05 eV, as the valence and conduction bands touch or nearly do.", "With spin–orbit coupling it has no gap, as the valence and conduction bands touch. Without it there is none, as they touch.", "Its bands, in r²SCAN+rVV10, touch or overlap only slightly, and that functional can close a real gap.", "No value is given for the states at the Fermi level or the Sommerfeld coefficient, since the states vary too steeply with energy there for an average to describe them."]}, "run_times": {"relaxation_and_ground_state": ["The learned potential PET-MAD, first guess at the structure, which DFT may not use (12 atoms): 13 s on 4 vCPUs (AMD EPYC).", "Our DFT code, r²SCAN+rVV10 single point, 4 runs (12 atoms): from 15 s (288 k-points) to 20 s (49 k-points, spin-polarised) on 4 vCPUs (AMD EPYC), summing to 70 s.", "Our DFT code, r²SCAN+rVV10 single point, 2 runs (12 atoms, 144 k-points, spin-polarised, light settings): 12 to 13 s each on 16 vCPUs (AMD EPYC).", "Our DFT code, r²SCAN+rVV10 relaxation, 3 runs (12 atoms): from 11 s (441 k-points, 2 steps) to 15 s (225 k-points, 4 steps) on 16 vCPUs (AMD EPYC), summing to 41 s.", "Our DFT code, r²SCAN+rVV10 relaxation, 2 runs (12 atoms, 49 k-points): 15 s (4 steps) and 33 s (6 steps) on 4 vCPUs (AMD EPYC).", "Our DFT code, r²SCAN+rVV10 single point with band energies, 3 runs (12 atoms, 225 k-points): from 9 s (bands at 102 k-points) to 52 s (bands at 387 k-points) on 16 vCPUs (AMD EPYC), summing to 76 s.", "Our DFT code, r²SCAN+rVV10 single point with band energies (12 atoms, 225 k-points, bands at 11 k-points): 28 s on 4 vCPUs (AMD EPYC).", "Our DFT code, r²SCAN+rVV10 single point with density of states (12 atoms, 144 k-points, 1,152-point k-mesh for the density of states): 33 s on 16 vCPUs (AMD EPYC).", "Our DFT code, r²SCAN+rVV10+SOC single point with density of states (12 atoms, 144 k-points, 1,152-point k-mesh for the density of states): 3.1 min on 16 vCPUs (AMD EPYC).", "Our DFT code, r²SCAN+rVV10+SOC single point with band energies (12 atoms, 144 k-points, bands at 10 k-points): 17 s on 16 vCPUs (AMD EPYC).", "Together these used 1.9 vCPU-hours."]}}